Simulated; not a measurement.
{"what": "The passage of one Pb atom through monolayer h-BN with no defect.", "series": ["Metals through monolayer h-BN with no defect (the metal changes)", "Pb through openings in monolayer h-BN (the opening changes)", "Pb through sheets with no defect (the sheet changes)"], "method": "Plane-wave PAW DFT in our DFT code, with a smooth cutoff about 510 eV, Gaussian smearing of 0.01 eV, a dipole correction and a search for lower electronic states at each minimum and top. Structures, and every value that names no other method, are from r²SCAN+rVV10 on Γ alone, at its own lattice constant. The values of HSE06+rVV10, rev-vdW-DF2, RPBE are single points at those structures, and not their own minima or saddles. HSE06's rVV10 has our DFT code's own fitted damping. RPBE has no dispersion. The periodic cell is neutral, with one guest, and the sheet free-standing, with no substrate, metal film or field. Energies are static, with no zero-point or thermal terms, and with collinear spin and no spin–orbit coupling.", "search": "The learned potential PET-MAD-S 1.6 proposed the structures: it dropped the atom on up to ten spots of each face (or of one, where they're alike) and put it at 16 random places in the sheet, all within 2.3 Å of the cell's middle, and relaxed 4 ways through, of which 2 had their minima relaxed in DFT. The minima and tops given here were then relaxed in r²SCAN+rVV10, with every atom free and the cell fixed, the tops by a climbing elastic band. The atom was also dropped on any of the usual sites that those lacked in r²SCAN+rVV10 itself. The path is the lowest over all those hops, which may be joined through copies by symmetry. Hops that looked far lower than the highest weren't climbed. No path was tried on which the atom stays behind in place of one of the sheet's, so a lower route may exist.", "lab_check": "The barriers are unchecked, as we found no measured one for a metal's passage through a known opening. Against related measurements, mostly on supported sheets or bulk crystals, r²SCAN+rVV10 missed two of our marks. Taking a top under the free atom's energy plus 0.3 eV as passable, it gave 4 of 5 reported outcomes (3 of them inferred with DFT's help), but not the only one that was blocked, Au at bilayer silica. For K on graphene it gave a binding 46% (0.46 eV) stronger, and a height just over 7% lower, than those on graphite, against marks of 25% and 7%. It met our marks on 6 bond lengths in graphene's holes (1.2% off on average; 4 are EXAFS fits of N-doped carbon powders) and on adatoms' sites and magnetism (5 of 6 right, but not Co's site).", "known_errors": "The search can miss a lower path or minimum. A second one, with other random starts and twice the effort, moved 5 of 58 random cases' barriers by over 0.1 eV: one down by 0.4 eV (53%), and four up by 8 to 14%. Another learned potential led DFT to a barrier over 0.1 eV lower in 2 of 27 (by 4 to 5%), and to such a deeper minimum in 1 of 28 (by 7% of its binding). Cells about twice as large moved 10 barriers by 0.05 eV on average (1.5% of their mean, but 45% of the smallest), and their binding energies by up to 7%, though the cases that depend most on the k-mesh weren't among them. In 4 cases VASP, on the same structures, differed by up to 0.02 eV in the barrier (at most 8%) and up to 0.13 eV in the binding energy (29% of that one).", "definitions": "A minimum counts if the guest has pulled none of the sheet's atoms from its place, or else only where no other was found. A landing is the lowest such one that an atom dropped from that side relaxed into, which can lie within the sheet, or at which the proposed paths stopped at over 0.5 Å from the middle on that side, if the way from there has the same top. A barrier is the path's top over that landing, so it leaves out the energy to get away again afterwards. The binding energy is the free atom's and the empty sheet's, less that of the deepest minimum that counts, which needn't lie on the path. A height is over the sheet's middle plane, as that lies about the atom. The solid metal is fcc Pb.", "empty_sheet": {"cell": "B36N36", "unstrained_lattice_constant_A": 2.499, "faces_are_alike": true, "widest_straight_channel_radius_to_the_nuclei_A": 1.44, "buckling_A": 0.01, "cell_moment_muB": {"r²SCAN+rVV10": 0.0, "HSE06+rVV10": 0.0, "rev-vdW-DF2": 0.0, "RPBE": 0.0}, "highest_filled_and_lowest_empty_level_from_the_upper_vacuum_eV": {"r²SCAN+rVV10": [-6.04, -0.84], "HSE06+rVV10": [-6.58, -1.03]}}, "free_atom_moment_muB": {"r²SCAN+rVV10": 2.0, "HSE06+rVV10": 2.0, "rev-vdW-DF2": 2.0, "RPBE": 2.0}, "outcome": "In r²SCAN+rVV10 the cell's moment is 2 μB at the upper landing and 0 at the top, so the barrier assumes that the spin changes freely on the way.", "energies": {"barrier_from_above_eV": {"r²SCAN+rVV10": 10.75, "HSE06+rVV10": 10.95, "rev-vdW-DF2": 10.08, "RPBE": 9.82}, "binding_energy_eV": {"r²SCAN+rVV10": 0.53, "HSE06+rVV10": 0.51, "rev-vdW-DF2": 0.49, "RPBE": 0.02}, "top_over_the_free_atom_eV": {"r²SCAN+rVV10": 10.22, "HSE06+rVV10": 10.45, "rev-vdW-DF2": 9.59, "RPBE": 9.8}, "deepest_minimum_over_the_solid_metal_eV": {"r²SCAN+rVV10": 2.57}, "top_over_the_solid_metal_eV": {"r²SCAN+rVV10": 13.32}}, "agreement": {"barrier_from_above": "The 4 functionals span 1.13 eV (11% of r²SCAN+rVV10's value), and agree on the sign.", "binding_energy": "The 4 functionals span 0.51 eV (96% of r²SCAN+rVV10's value), and agree on the sign.", "top_over_the_free_atom": "The 4 functionals span 0.86 eV (8% of r²SCAN+rVV10's value), and agree on the sign."}, "rates": {"about": "log₁₀ of the passages a second of an atom at the upper landing, by Arrhenius's law with an assumed, and not calculated, attempt frequency of 10¹³ per second. It leaves out getting away on the far side, and the atom's leaving by easier ways.", "at_100_C": {"r²SCAN+rVV10": -132.2, "HSE06+rVV10": -134.9, "rev-vdW-DF2": -123.1, "RPBE": -119.6, "spread_in_decades": 15.3}, "at_400_C": {"r²SCAN+rVV10": -67.5, "HSE06+rVV10": -69.0, "rev-vdW-DF2": -62.5, "RPBE": -60.5, "spread_in_decades": 8.5}}, "landing_from_above": {"height_A": 2.84, "nearest_neighbours_A": {"N": [2.77]}, "guest_hirshfeld_moment_muB": 1.71, "guest_bader_charge_e": 0.03, "largest_move_of_a_sheet_atom_A": 0.16, "cell_moment_muB": {"r²SCAN+rVV10": 2.0, "HSE06+rVV10": 2.0, "rev-vdW-DF2": 2.0, "RPBE": 2.0}, "highest_filled_and_lowest_empty_level_from_the_upper_vacuum_eV": {"r²SCAN+rVV10": [-3.91, -2.51], "HSE06+rVV10": [-4.13, -2.31]}}, "top_of_the_path": {"height_A": 0.38, "nearest_neighbours_A": {"N": [2.14], "B": [2.17, 2.22]}, "guest_hirshfeld_moment_muB": 0.0, "guest_bader_charge_e": 0.75, "sheet_bonds_opened": ["B–N from 1.44 to 3.86 Å", "B–N from 1.44 to 3.97 Å"], "largest_move_of_a_sheet_atom_A": 2.49, "cell_moment_muB": {"r²SCAN+rVV10": 0.0, "HSE06+rVV10": 0.0, "rev-vdW-DF2": 0.0, "RPBE": 0.0}, "highest_filled_and_lowest_empty_level_from_the_upper_vacuum_eV": {"r²SCAN+rVV10": [-4.15, -2.67], "HSE06+rVV10": [-4.54, -2.49]}, "energy_of_bending_the_sheet_alone_eV": 12.62}, "path": {"about": "From above to below, in r²SCAN+rVV10. Energies count from the landing from above, and the images' include the smearing's entropy.", "steps": [{"minimum_eV": 0.0, "height_A": 2.84, "nearest_neighbours_A": {"N": [2.77]}}, {"hop": "climbed", "top_eV": 10.75, "images_height_A": [2.84, 2.69, 2.39, 0.38, -1.76, -2.46, -2.92, -2.86, -2.84], "images_eV": [0.0, 0.7, 5.88, 10.75, 7.95, 2.64, 0.24, 0.01, 0.0], "images_cell_moment_muB": [2.0, 2.0, 0.0, 0.0, 0.0, 0.0, 2.0, 2.0, 2.0]}, {"minimum_eV": 0.0, "height_A": -2.84, "nearest_neighbours_A": {"N": [2.77]}}], "higher_paths_tops_eV": [12.12]}, "structures": {"about": "Cartesian positions in Å, from r²SCAN+rVV10, of the guest and of 24 of the sheet's atoms about its way.", "cell": [[14.996, 0.0, 0.0], [-7.498, 12.987, 0.0], [0.0, 0.0, 14.0]], "empty": ["B 0.00 1.44 0.00", "N 1.25 0.72 0.00", "B -1.25 3.61 0.00", "N 0.00 2.89 0.00", "B 2.50 -2.89 0.00", "B 1.25 -0.72 0.00", "N 2.50 -1.44 0.00", "B 2.50 1.44 0.00", "N 3.75 0.72 0.00", "B 1.25 3.61 0.00", "N 2.50 2.89 0.00", "B 3.75 -0.72 0.00", "N -3.75 0.72 0.00", "B -2.50 -2.89 0.00", "N -1.25 -3.61 0.00", "B -3.75 -0.72 0.00", "N -2.50 -1.44 0.00", "B -2.50 1.44 0.00", "N -1.25 0.72 0.00", "N -2.50 2.89 0.00", "B 0.00 -2.89 0.00", "N 1.25 -3.61 0.00", "B -1.25 -0.72 0.00", "N 0.00 -1.44 0.00"], "landing_from_above": ["Pb 1.25 0.72 2.94", "B -0.01 1.45 0.07", "N 1.25 0.72 0.17", "B -1.25 3.61 0.00", "N 0.00 2.89 0.02", "B 2.50 -2.89 0.00", "B 1.25 -0.74 0.07", "N 2.50 -1.44 0.02", "B 2.51 1.45 0.08", "N 3.75 0.72 0.02", "B 1.25 3.61 0.02", "N 2.50 2.89 0.02", "B 3.75 -0.72 0.02", "N -3.75 0.72 -0.01", "B -2.50 -2.89 -0.01", "N -1.25 -3.61 -0.01", "B -3.75 -0.72 -0.01", "N -2.50 -1.44 0.00", "B -2.50 1.44 0.00", "N -1.25 0.72 0.02", "N -2.50 2.89 0.00", "B 0.00 -2.89 0.00", "N 1.25 -3.61 0.00", "B -1.25 -0.72 0.02", "N 0.00 -1.44 0.02"], "top_of_the_path": ["Pb 0.35 0.83 -0.05", "B 0.54 1.95 -1.95", "N 1.71 1.40 -2.35", "B -1.22 3.60 -0.61", "N 0.07 3.18 -1.32", "B 2.48 -2.92 0.30", "B 1.26 -0.91 0.85", "N 2.46 -1.45 0.30", "B 2.68 1.65 -1.34", "N 3.70 0.72 -0.68", "B 1.33 3.79 -0.84", "N 2.56 3.01 -0.74", "B 3.66 -0.68 -0.21", "N -3.78 0.68 0.33", "B -2.55 -2.95 0.65", "N -1.28 -3.67 0.65", "B -3.80 -0.76 0.51", "N -2.58 -1.52 0.80", "B -2.50 1.38 0.42", "N -1.46 0.65 1.08", "N -2.39 2.78 -0.16", "B -0.03 -2.97 0.74", "N 1.23 -3.65 0.49", "B -1.38 -0.78 1.08", "N -0.04 -1.55 1.05"]}, "run_times": ["relaxation with r²SCAN+rVV10 in our DFT code (2 atoms): 4 s on 8 vCPUs (AMD EPYC).", "starting structures, relaxed by the learned potential PET-MAD-S 1.6 (72 atoms): 69 s on 4 vCPUs (AMD EPYC).", "r²SCAN+rVV10 relaxations in our DFT code, with searches for lower electronic states, 7 runs (72 to 73 atoms): 25 to 185 s each on 16 vCPUs (AMD EPYC).", "a search for resting places and paths, by the learned potential PET-MAD-S 1.6 (73 atoms): 1,277 s on 8 vCPUs (AMD EPYC).", "r²SCAN+rVV10 climbing elastic band in our DFT code, with a search for lower electronic states at its top, 2 runs (73 atoms): 1,463 to 1,776 s each on 16 vCPUs (AMD EPYC).", "single points in our DFT code, with searches for lower electronic states, by r²SCAN+rVV10, rev-vdW-DF2, RPBE, 4 runs (1 to 73 atoms): 69 to 259 s each on 16 vCPUs (AMD EPYC).", "HSE06+rVV10 single point in our DFT code, started from r²SCAN+rVV10's, with searches for lower electronic states, 4 runs (1 to 73 atoms): 17 to 31 s each on one H200.", "single points in our DFT code, with searches for lower electronic states, by r²SCAN+rVV10 (72 atoms): 83 s on 16 vCPUs (AMD EPYC).", "r²SCAN+rVV10 relaxation of the solid metal in our DFT code (1 atoms): 18 s on 8 vCPUs (AMD EPYC)."]}